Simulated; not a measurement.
{"formula": "CuSnTeO6", "space_group": "C2/c", "property": "orbital make-up of the electronic states", "method": {"name": "r²SCAN+U (U = 3 eV on Cu), with Löwdin's projections of the states", "program": "our DFT code", "known_error": "In our tests on eleven compounds of Cr to Ni, VASP's U, which acts on other orbitals than our DFT code's, gave the d states 1 to 9 points more of the valence edge, in one made the lowest empty state another band's, and moved the d states' centre up by up to 0.4 eV and the anion's p down by up to 0.6 in the five where those were compared, while another choice of orbitals often changes a share by 10 to 60% of itself."}, "notes": ["Our DFT code projects the states on free atoms' orbitals, made orthogonal by Löwdin's method, and our own script averages over energy, so counts and shares are approximate.", "A shell's centre is the mean energy of the middle 80% of its filled states, over all its element's atoms, and its marks are the means around their 10% and 90% points. Its count includes its share of the bonds, so a formally empty shell has one too.", "What a shell has below the lowest energy that is counted, as in the 2s bands of N, O and F, is left out, so its count can be short.", "Energies are from the valence-band top, and states are counted down to −12 eV, or −17 for Sn 5s and Te 5s. A shell may have gaps between its marks, so its centre is a mean and needn't be a level. Weight in a distant band can pull a mark far out, and the centre too.", "The U lowers the filled states of the shell that it acts on and raises the empty ones, so these figures depend on its size.", "The shares of the highest filled and the lowest empty state are means over any states that are degenerate with them. Those within 0.3 eV can differ, since a flatter band nearby can outweigh that state.", "The rest of the states lies in shells that aren't named, such as most elements' outer s, or in no orbital, as between the atoms. Most metals' empty p shells aren't projected on, so their neighbours' counts and shares take in part of that weight.", "These states are calculated without spin–orbit coupling, which would split Sn 5p and Te 5p.", "The remaining notes are on the crystal's structure and ground state.", "In our tests on ten oxides and oxychlorides of divalent Cu, the gap in r²SCAN with a U missed measured ones by 0.4 eV on average, and was from 1.0 too narrow to 0.4 too wide.", "r²SCAN+U can choose the wrong magnetic order, or give one to a crystal that really has none.", "With a U, an order of the d orbitals can distort a crystal far more than it really does."], "caution": "The crystal's structure or ground state is in some doubt; see the notes after the results.", "values": {"filled_shells": {"Cu 3d": {"electrons_per_atom": 9.2, "centre_eV": -3.43, "lower_mark_eV": -5.2, "upper_mark_eV": -1.6}, "Sn 5s": {"electrons_per_atom": 0.6, "centre_eV": -6.58, "lower_mark_eV": -8.7, "upper_mark_eV": -4.9}, "Sn 5p": {"electrons_per_atom": 0.9, "centre_eV": -4.11, "lower_mark_eV": -6.0, "upper_mark_eV": -2.2}, "Te 5s": {"electrons_per_atom": 0.7, "centre_eV": -9.65, "lower_mark_eV": -10.0, "upper_mark_eV": -8.3}, "Te 5p": {"electrons_per_atom": 1.2, "centre_eV": -5.42, "lower_mark_eV": -6.3, "upper_mark_eV": -3.3}, "O 2p": {"electrons_per_atom": 5.0, "centre_eV": -2.67, "lower_mark_eV": -6.1, "upper_mark_eV": -0.6}}, "shares_within_0.3_eV_of_the_valence_band_top_percent": {"O 2p": 96, "Cu 3d": 2, "the rest": 2}, "shares_within_0.3_eV_of_the_conduction_band_bottom_percent": {"Cu 3d": 71, "O 2p": 21, "Te 5s": 1, "Te 5p": 1, "the rest": 6}, "shares_of_the_highest_filled_state_percent": {"O 2p": 96, "Cu 3d": 2, "the rest": 2}, "shares_of_the_lowest_empty_state_percent": {"Cu 3d": 72, "O 2p": 19, "Te 5s": 1, "Sn 5p": 1, "the rest": 7}}, "structure": {"cell": {"a": 5.113, "b": 9.228, "c": 8.987, "beta": 90.02}, "sites": [["Cu", "4a", 0, 0, 0], ["Sn", "4e", 0, 0.3091, 0.25], ["Te", "4e", 0, 0.638, 0.25], ["O", "8f", 0.1552, 0.4844, 0.1336], ["O", "8f", 0.1644, 0.2142, 0.6345], ["O", "8f", 0.1836, 0.1451, 0.1267]], "relaxed_in": "r²SCAN+U (U = 3 eV on Cu)", "starting_structure": "a calculated one from the Alexandria database"}, "ground_state": {"method": "r²SCAN+U", "program": "our DFT code", "energy_above_hull_meV_per_atom": 78, "magnetic_order": "antiferromagnetic"}, "notes_on_the_results": {"notes": ["The remaining notes are on the crystal's structure and ground state.", "The crystal's relaxation began in space group P-31c with 18 atoms in the primitive cell, and didn't keep that symmetry.", "The electrons with a U may settle in several states, and this is the lowest that a search found in this cell."]}, "run_times": {"this_property": ["Our DFT code, r²SCAN+U single point with density of states (36 atoms, 45 k-points, 462-point k-mesh for the density of states, spin-polarised): 4.2 min on 16 vCPUs (AMD EPYC)."]}}